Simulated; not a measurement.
{"material": "amorphous SiO₂/largely crystalline HfO₂ with an oxide layer of 75% Ti and 25% Tb", "family": "dipole layers between amorphous silica and largely crystalline hafnia", "design": {"dopant": "Tb", "codopant": "Ti", "share": 75}, "added_cations_1e14_per_cm2": {"Tb": 1.81, "Ti": 5.44}, "method": "Learned potentials made this structure. NEP89 quenched the two films, and PET-MAD relaxed them, and then, with every mass set to 25 u, melted the middle of the stack at 5000 K, held it at 3200 K for 4.5 ps, cooled it to 1400 K in 9 ps and then to 100 K, and relaxed it. r²SCAN in our DFT code at 500 eV (PAW, Γ point, dipole correction) then relaxed it for up to 12 steps, towards 0.12 eV/Å. Atoms tagged 0 stayed where the potentials put them, and those tagged 2 moved as one body. The undoped stacks' and crystalline oxides' values were calculated beforehand in our DFT code, with the same PAW files. A threshold shift is the vacuum step of a blank, which is the same stack with a layer of HfO₂, less this stack's. The learned potential is poor for open 4f shells, so it melted Y in place of Tb, and only the DFT relaxation tells the two apart. There Tb is trivalent, with its 4f electrons held in the core, so their levels are left out of the gap.", "check_against_measurements": "This method missed its check: for six elements, differences between mean shifts were 0.32 V off, where 0.25 was allowed and predicting no change gives 0.44. That supports a large change's direction, and not its size. The other quantities are unchecked. No measured shift was compared for Tb. Measured with Ti alone, in other stacks: about +0.25 V for 1 nm of its oxide (Maeng et al., Applied Physics Letters 96, 082905, 2010).", "limits": "There is no silicon channel, gate metal or fixed charge, and the layer was put at the interface by hand. The potentials have no explicit long-range electrostatics. PET-MAD's energies favour large dipoles more than r²SCAN's do, so it probably exaggerates differences between layers. The slab's free faces can set its gap. The melt's height is fixed by an assumed volume for each oxide, which the added thickness mostly repeats.", "note": "This is one small glass. Its step scatters from glass to glass by 0.6 to 1.2 V, depending on the layer, so only the mean of many is a prediction. A state's shares are as our DFT code divides it among the atoms, and another division would give other shares.", "caution": "Some of these results are doubtful; see the notes after them.", "zero_of_the_shifts": "The blank only adds HfO₂ to HfO₂, which should shift nothing, yet its vacuum step lies 0.26 ± 0.05 V from that of the stack with no layer, for an unknown cause. So the zero of these shifts is unsure by about that much, and those from the blank were mostly more negative than the measured ones. This layer's mean shift is negative from the blank and positive from the stack with no layer, so the calculation doesn't show which way it moves a threshold.", "threshold_shift_of_all_cells_V": {"mean": -0.127, "standard_error": 0.06, "cells": 128, "mean_from_the_stack_with_no_layer": 0.138}, "r2SCAN": {"vacuum_step_hafnia_less_silica_eV": -1.99, "slab_gap_eV": 3.291, "highest_filled_state_shares": {"O": 0.95, "Si": 0.03, "Hf": 0.0, "Tb": 0.01, "Ti": 0.0}, "lowest_empty_state_shares": {"O": 0.19, "Si": 0.0, "Hf": 0.03, "Tb": 0.01, "Ti": 0.78}, "threshold_shift_V": 0.294, "largest_force_left_eV_per_angstrom": 0.114, "dopants": {"Tb": {"effective_coordination_number": 4.92, "oxygen_bond_angstrom": 2.264, "share_of_its_oxygens_on_Si": 0.18, "share_of_its_oxygens_on_Hf": 0.45}, "Ti": {"effective_coordination_number": 4.02, "oxygen_bond_angstrom": 1.859, "share_of_its_oxygens_on_Si": 0.23, "share_of_its_oxygens_on_Hf": 0.55}}, "Si_O_Si_bridges": 44, "oxygens_on_one_Si": 8, "O_O_bonds": 0}, "structure_from_the_learned_potentials": {"cell_angstrom": [10.5, 10.5, 29.0], "elements": "O O O O O Si Si O O O O O O O Si O O Si O O O Si Si Si Si O O Si O O O Si O Si O O O O O O O Si O O O Si O Si O O Si Si O O Si O Si O O Si Si O O O Si O Si O O Si O Si O O O O Hf Hf O Hf Hf O O O O O O O O Hf O O Hf Hf O Hf O Hf Hf O O O Hf O Hf Hf O Hf O Hf O O O O Hf O Hf Hf O Hf O Hf O Hf O O O O O O O O O O O O O O O Hf Hf Hf O O O O O Tb O O Ti O Ti Ti Ti Ti O O O O O Ti O O O O Tb", "tags": "00010000110000011110000101110100111110010010011010111110110100111001111021121221221111122221212221111121122211212212122211121112221211222121211211111111111111111111111", "positions_angstrom": [[8.595, 2.858, 5.29], [7.49, 2.323, 7.601], [4.572, 2.184, 7.885], [4.592, 4.7, 12.504], [8.938, 7.068, 8.542], [7.246, 3.088, 6.192], [4.482, 1.883, 6.296], [7.182, 4.684, 6.474], [0.897, 2.163, 16.507], [3.102, 0.998, 9.698], [0.291, 10.341, 7.955], [3.583, 8.041, 5.839], [9.866, 8.601, 6.249], [5.073, 6.066, 6.403], [10.054, 2.414, 5.893], [10.031, 4.561, 11.588], [1.982, 5.473, 12.124], [4.657, 1.448, 9.331], [3.15, 0.434, 12.712], [5.875, 2.416, 5.612], [7.478, 7.368, 6.44], [3.532, 6.531, 6.443], [8.811, 2.454, 8.523], [6.531, 8.149, 14.368], [6.568, 6.095, 6.977], [8.838, 3.826, 9.331], [3.165, 9.052, 10.828], [2.55, 1.81, 13.331], [2.935, 6.519, 7.963], [3.307, 4.661, 10.073], [10.207, 0.818, 5.555], [3.209, 9.513, 6.426], [2.648, 2.963, 12.186], [10.277, 8.742, 11.656], [1.037, 9.422, 12.364], [6.445, 6.53, 14.295], [9.002, 1.152, 9.459], [2.65, 5.409, 5.629], [6.499, 6.269, 8.598], [5.536, 2.208, 10.472], [4.184, 0.282, 6.051], [2.167, 3.931, 6.17], [1.006, 5.766, 9.68], [8.343, 9.506, 8.068], [10.048, 2.59, 7.503], [7.662, 6.837, 9.608], [3.457, 2.297, 14.626], [9.527, 10.202, 8.965], [7.863, 5.705, 10.758], [0.786, 3.398, 5.466], [3.192, 4.436, 11.715], [2.68, 9.398, 12.405], [10.093, 9.315, 10.161], [5.137, 10.357, 9.304], [0.629, 5.735, 11.272], [2.064, 4.099, 7.804], [3.544, 9.904, 9.495], [0.901, 4.484, 15.083], [1.741, 9.798, 5.831], [8.611, 4.266, 10.857], [8.673, 8.107, 7.273], [3.147, 9.31, 8.028], [10.456, 7.142, 11.648], [3.148, 8.407, 13.568], [7.386, 9.222, 11.726], [3.262, 2.797, 5.765], [2.335, 5.307, 8.875], [7.291, 8.208, 10.435], [7.149, 0.3, 11.38], [6.674, 1.846, 11.596], [8.876, 9.096, 12.386], [0.245, 10.005, 6.365], [3.843, 2.774, 23.643], [7.529, 4.657, 17.684], [2.505, 6.2, 19.727], [1.402, 2.773, 23.703], [8.432, 1.003, 19.586], [2.551, 4.523, 23.278], [9.051, 8.022, 21.689], [0.614, 9.84, 18.204], [10.462, 6.272, 22.179], [9.092, 9.778, 23.639], [1.984, 0.713, 18.708], [5.052, 6.313, 20.043], [4.546, 9.773, 20.072], [10.22, 9.636, 20.012], [10.221, 6.255, 20.023], [9.091, 2.777, 23.642], [6.65, 2.775, 23.696], [2.55, 1.022, 23.277], [6.331, 1.025, 21.878], [4.658, 7.483, 17.813], [7.797, 4.524, 23.27], [3.62, 4.477, 19.56], [1.401, 9.771, 23.702], [10.464, 2.774, 22.173], [9.054, 1.031, 21.685], [0.968, 2.645, 18.518], [3.812, 1.097, 19.468], [4.724, 10.135, 17.591], [2.503, 2.817, 19.849], [10.201, 2.952, 20.056], [2.55, 8.021, 23.279], [2.052, 8.403, 18.508], [5.558, 4.781, 14.234], [5.212, 6.275, 22.169], [6.326, 4.525, 21.879], [7.798, 8.024, 23.271], [7.873, 8.837, 15.04], [6.185, 2.966, 18.016], [3.803, 1.025, 21.691], [4.221, 2.07, 17.647], [6.65, 6.275, 23.695], [3.844, 9.777, 23.649], [8.699, 8.109, 19.64], [3.802, 8.029, 21.692], [1.025, 6.35, 18.397], [7.8, 1.025, 23.269], [1.079, 1.024, 21.887], [10.466, 9.772, 22.172], [7.474, 8.112, 17.597], [8.852, 4.572, 19.508], [5.056, 2.744, 19.951], [5.213, 2.774, 22.17], [7.67, 6.328, 19.699], [7.641, 2.897, 19.56], [5.901, 3.142, 15.891], [1.077, 4.525, 21.892], [1.403, 6.272, 23.71], [3.846, 6.275, 23.646], [7.595, 9.713, 19.816], [6.651, 9.775, 23.697], [7.566, 3.984, 14.356], [10.21, 4.566, 17.96], [9.048, 4.531, 21.686], [3.799, 4.529, 21.689], [9.092, 6.274, 23.65], [1.024, 1.464, 13.87], [1.079, 8.019, 21.89], [3.748, 7.958, 19.53], [5.212, 9.776, 22.173], [6.217, 6.296, 18.278], [9.917, 1.082, 18.288], [6.328, 8.026, 21.88], [3.959, 5.363, 15.266], [6.344, 8.768, 12.88], [6.213, 1.981, 13.152], [9.324, 4.423, 15.752], [8.881, 1.873, 15.265], [7.811, 3.022, 11.513], [2.318, 4.937, 15.981], [5.466, 8.606, 15.501], [9.016, 8.175, 16.315], [6.27, 9.903, 16.931], [0.09, 1.087, 15.387], [7.074, 2.201, 14.765], [5.941, 0.642, 15.522], [2.202, 4.409, 17.866], [7.035, 1.007, 17.91], [9.318, 6.586, 15.759], [1.834, 6.646, 16.493], [4.106, 1.17, 15.978], [10.043, 7.938, 18.039], [10.355, 9.786, 16.214], [2.862, 10.421, 15.85], [5.001, 4.666, 18.097], [3.341, 8.257, 15.715]]}, "structure_after_r2SCAN": {"cell_angstrom": [10.5, 10.5, 29.0], "elements": "O O O O O Si Si O O O O O O O Si O O Si O O O Si Si Si Si O O Si O O O Si O Si O O O O O O O Si O O O Si O Si O O Si Si O O Si O Si O O Si Si O O O Si O Si O O Si O Si O O O O Hf Hf O Hf Hf O O O O O O O O Hf O O Hf Hf O Hf O Hf Hf O O O Hf O Hf Hf O Hf O Hf O O O O Hf O Hf Hf O Hf O Hf O Hf O O O O O O O O O O O O O O O Hf Hf Hf O O O O O Tb O O Ti O Ti Ti Ti Ti O O O O O Ti O O O O Tb", "tags": "00010000110000011110000101110100111110010010011010111110110100111001111021121221221111122221212221111121122211212212122211121112221211222121211211111111111111111111111", "positions_angstrom": [[8.595, 2.858, 5.29], [7.49, 2.323, 7.601], [4.572, 2.184, 7.885], [4.5, 4.811, 12.464], [8.938, 7.068, 8.542], [7.246, 3.088, 6.192], [4.482, 1.883, 6.296], [7.182, 4.684, 6.474], [0.747, 2.519, 16.213], [3.058, 1.047, 9.653], [0.291, 10.341, 7.955], [3.583, 8.041, 5.839], [9.866, 8.601, 6.249], [5.073, 6.066, 6.403], [10.054, 2.414, 5.893], [10.028, 4.556, 11.565], [1.952, 5.552, 12.09], [4.629, 1.454, 9.318], [2.919, 0.541, 12.609], [5.875, 2.416, 5.612], [7.478, 7.368, 6.44], [3.532, 6.531, 6.443], [8.811, 2.454, 8.523], [6.16, 8.6, 14.288], [6.568, 6.095, 6.977], [8.824, 3.846, 9.301], [2.965, 9.111, 10.769], [2.32, 1.962, 13.09], [2.935, 6.519, 7.963], [3.359, 4.759, 10.028], [10.207, 0.818, 5.555], [3.209, 9.513, 6.426], [2.555, 3.04, 11.91], [10.151, 8.73, 11.67], [0.865, 9.461, 12.403], [6.12, 6.99, 14.556], [9.02, 1.159, 9.456], [2.65, 5.409, 5.629], [6.499, 6.269, 8.598], [5.558, 2.253, 10.379], [4.184, 0.282, 6.051], [2.167, 3.931, 6.17], [0.989, 5.754, 9.661], [8.343, 9.506, 8.068], [10.048, 2.59, 7.503], [7.657, 6.831, 9.593], [3.158, 2.527, 14.382], [9.527, 10.202, 8.965], [7.867, 5.713, 10.754], [0.786, 3.398, 5.466], [3.146, 4.528, 11.632], [2.505, 9.488, 12.323], [10.022, 9.308, 10.177], [5.079, 10.354, 9.366], [0.59, 5.755, 11.243], [2.064, 4.099, 7.804], [3.47, 9.947, 9.479], [0.444, 4.828, 14.764], [1.741, 9.798, 5.831], [8.612, 4.271, 10.83], [8.673, 8.107, 7.273], [3.147, 9.31, 8.028], [10.387, 7.142, 11.631], [3.058, 8.503, 13.435], [7.287, 9.239, 11.635], [3.262, 2.797, 5.765], [2.335, 5.307, 8.875], [7.23, 8.201, 10.379], [7.178, 0.316, 11.26], [6.692, 1.852, 11.478], [8.726, 9.022, 12.385], [0.245, 10.005, 6.365], [3.459, 3.263, 23.305], [7.189, 5.167, 17.342], [2.151, 6.682, 19.405], [1.018, 3.262, 23.366], [8.136, 1.542, 19.238], [2.167, 5.011, 22.94], [8.667, 8.511, 21.351], [0.312, 10.318, 17.849], [10.079, 6.761, 21.841], [8.708, 10.266, 23.301], [1.64, 1.16, 18.483], [4.701, 6.822, 19.707], [4.183, 10.23, 19.783], [9.89, 10.116, 19.657], [9.855, 6.735, 19.688], [8.707, 3.266, 23.304], [6.266, 3.264, 23.358], [2.166, 1.511, 22.939], [5.947, 1.514, 21.54], [4.285, 7.931, 17.475], [7.413, 5.013, 22.932], [3.258, 4.954, 19.227], [1.018, 10.26, 23.364], [10.08, 3.263, 21.835], [8.67, 1.52, 21.348], [0.636, 3.104, 18.199], [3.471, 1.559, 19.16], [4.409, 10.648, 17.42], [2.142, 3.302, 19.536], [9.81, 3.393, 19.71], [2.166, 8.51, 22.941], [1.721, 8.833, 18.117], [5.263, 5.222, 14.212], [4.829, 6.764, 21.831], [5.943, 5.014, 21.541], [7.414, 8.512, 22.933], [7.448, 9.459, 14.884], [5.815, 3.459, 17.706], [3.419, 1.514, 21.354], [3.842, 2.562, 17.346], [6.267, 6.764, 23.357], [3.46, 10.266, 23.311], [8.334, 8.624, 19.294], [3.418, 8.517, 21.354], [0.66, 6.819, 18.09], [7.416, 1.514, 22.931], [0.695, 1.512, 21.55], [10.082, 10.261, 21.834], [7.123, 8.604, 17.322], [8.485, 5.07, 19.167], [4.692, 3.229, 19.63], [4.829, 3.263, 21.832], [7.314, 6.823, 19.366], [7.276, 3.413, 19.233], [5.593, 3.669, 15.626], [0.693, 5.014, 21.554], [1.02, 6.761, 23.372], [3.462, 6.764, 23.308], [7.27, 10.254, 19.458], [6.268, 10.264, 23.359], [7.2, 4.367, 14.007], [9.844, 5.036, 17.624], [8.664, 5.019, 21.349], [3.416, 5.017, 21.351], [8.708, 6.763, 23.312], [0.752, 1.745, 13.553], [0.695, 8.508, 21.552], [3.395, 8.426, 19.204], [4.828, 10.264, 21.835], [5.89, 6.788, 17.93], [9.599, 1.557, 17.912], [5.945, 8.514, 21.542], [3.515, 5.735, 15.053], [6.114, 8.883, 12.701], [6.131, 1.968, 12.991], [8.89, 4.972, 15.429], [8.615, 2.387, 15.04], [7.85, 2.998, 11.474], [1.854, 5.329, 15.671], [5.061, 9.22, 15.286], [8.705, 8.7, 15.991], [5.961, 10.424, 16.716], [-0.19, 1.548, 15.091], [6.808, 2.592, 14.535], [5.567, 1.186, 15.37], [1.826, 4.881, 17.573], [6.752, 1.543, 17.584], [8.979, 7.15, 15.337], [1.341, 7.025, 16.152], [3.69, 1.483, 15.8], [9.69, 8.423, 17.701], [10.017, 10.264, 15.881], [2.43, 10.714, 15.735], [4.661, 5.16, 17.79], [2.972, 8.566, 15.58]]}, "notes_on_the_results": {"known_limit": "Where our DFT code holds a lanthanide's 4f shell in the core, it uses pslibrary's PAW files with an added f projector. That projector was set by agreement with VASP, so a repeat in VASP isn't wholly independent. "}, "run_times": ["melt and quench of 2 cells with the learned potential PET-MAD, 64 runs (167 atoms): 2,082 to 5,155 s each on 4 vCPUs (AMD EPYC, Intel Xeon).", "r²SCAN relaxation in our DFT code, 128 runs (167 atoms): 120 to 1,335 s each on 16 vCPUs (AMD EPYC, Intel Xeon).", "HSE06 single point in our DFT code, 4 runs (167 atoms): 457 to 1,070 s each on 16 vCPUs (AMD EPYC, Intel Xeon)."]}